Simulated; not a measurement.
{"formula": "Ti2Sn", "space_group": "P6_3/mmc", "property": "surface energy and work function", "of": {"face": "(0 0 0 1)", "terminations": ["TiSn, with Ti at 1.41 Å beneath it as cut", "Ti, with TiSn at 1.41 Å beneath it as cut"]}, "method": {"name": "r²SCAN on a slab", "program": "dft", "known_error": "In our r²SCAN tests, work functions were 0.2 eV too low on average and up to 0.7 (37 faces of 16 crystals), and five elements' mean surface energies within 21% of measurement; compounds' are untested."}, "notes": ["The surface stress is rough: in our test on one face of a metal, it went from 0.8 to 1.9 N/m with the mesh and the thickness.", "The cut breaks 25.8 Ti–Sn (2.81 to 3.07 Å) and 20.6 Ti–Ti (2.81 to 3.07 Å) bonds per nm², for the two new faces together.", "The slab's two sides differ, so its energy and stress are their means, and any pair of numbers is in the order of the terminations.", "The slab is bare and stoichiometric. A learned potential (PET-OMat) chose its cut and starting positions, from which r²SCAN relaxed it, with its middle held. A reconstruction may have been missed, and no other thickness was tried.", "The values leave out spin–orbit coupling.", "The remaining notes are on the crystal's structure and ground state.", "A real form can lie above another if it is made at high pressure or temperature. DFT can also misrank two forms, as r²SCAN puts rutile above anatase, and hcp Co above bcc."], "caution": "The crystal's structure or ground state is in some doubt; see the notes after the results.", "structure": {"cell": {"a": 4.734, "c": 5.626}, "sites": [["Ti", "2a", 0, 0, 0], ["Ti", "2c", "1/3", "2/3", 0.25], ["Sn", "2d", "1/3", "2/3", 0.75]], "relaxed_in": "r²SCAN", "starting_structure": "a measured one from the Crystallography Open Database", "slab": {"atoms": 18, "thickness_A": 16.9, "surface_cell": {"a": 4.73, "b": 4.73, "gamma": 120.0}}}, "values": {"mean_surface_energy_J_per_m2": 1.64, "work_function_eV": [4.25, 3.05], "mean_tensile_surface_stress_averaged_over_directions_N_per_m": 1.3, "outer_atoms_move_out_from_slab_middle_A": [{"Ti": -0.13, "Sn": 0.15}, {"Ti": -0.29}]}, "ground_state": {"method": "r²SCAN", "program": "dft", "energy_above_hull_meV_per_atom": 14, "magnetic_order": "none"}, "notes_on_the_results": {"notes": ["Another cut of this face gives 1.63 J/m².", "The remaining notes are on the crystal's structure and ground state.", "The crystal lies 14 meV per atom above another structure of this formula, one from Alexandria in space group Pnma."]}, "run_times": {"this_property": ["The learned potential PET-OMat, screening and relaxations of candidate slabs, 3 runs (at most 112 atoms): from 24 s (1 face) to 2.4 min (13 faces) on 16 vCPUs, summing to 3.3 min.", "r²SCAN relaxation in a fixed cell, 5 runs (cell with vacuum): from 45 s (18 atoms, 64 k-points, 3 steps) to 8.2 min (48 atoms, 28 k-points, 5 steps) on 16 vCPUs, summing to 18 min.", "r²SCAN single point, 7 runs: from 12 s (18 atoms, 144 k-points, cell with vacuum) to 85 s (48 atoms, 60 k-points, cell with vacuum) on 16 vCPUs, summing to 5.3 min.", "r²SCAN single point, 3 runs (6 atoms): from 7 s (12×12×12 k-mesh) to 29 s (1,920 k-points) on 4 vCPUs (AMD EPYC), summing to 54 s.", "Together these used 7.3 vCPU-hours.", "These runs were for 5 cuts of its faces together."]}}